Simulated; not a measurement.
{"formula": "Rb2VI5Br", "space_group": "Fmm2", "property": "band gap", "method": {"name": "HSE06, without phonons or spin–orbit coupling", "program": "dft", "known_error": "In our tests on 44 magnetic insulators of 3d metals, HSE06 missed the measured gap, mostly an edge of absorption, by 0.7 eV on average, and was usually too wide."}, "notes": ["Whether the gap is direct is judged in the zone of the magnetic cell, which is twice as large as the crystal's primitive cell and folds its bands.", "Spin–orbit coupling, which is left out, may narrow or close this gap.", "In our tests on 207 iodides, it took 0.2 eV off the gap in the median, and up to 0.5.", "HSE06 can hold up moments and open a false gap in a compound that is really a metal, as many with one d electron or a mixed valence are.", "HSE06 with spin–orbit coupling isn't set up here for magnets.", "The remaining notes are on the crystal's structure and ground state.", "r²SCAN+U+rVV10 can choose the wrong magnetic order, or give one to a crystal that really has none.", "With a U, an order of the d orbitals can distort a crystal far more than it really does."], "caution": "The crystal's structure or ground state is in some doubt; see the notes after the results.", "structure": {"cell": {"a": 11.199, "b": 11.93, "c": 10.129}, "sites": [["Rb", "8b", 0.25, 0.25, 0], ["V", "4a", 0, 0, 0.2355], ["I", "4a", 0, 0, 0.51], ["I", "8c", 0, 0.2323, 0.249], ["I", "8d", 0.2469, 0, 0.2518], ["Br", "4a", 0, 0, 0.9974]], "relaxed_in": "r²SCAN+U+rVV10 (U = 1 eV on V)", "starting_structure": "a calculated one from the Alexandria database"}, "values": {"band_gap_eV": 0.37, "gap_type": "direct", "least_direct_gap_eV": 0.37, "band_gap_with_spin_orbit_eV": null, "sizes_of_the_largest_moments_within_atomic_spheres_μB": {"V": 1.19}}, "ground_state": {"method": "r²SCAN+U+rVV10", "program": "dft", "energy_above_hull_meV_per_atom": 68, "band_gap_eV": 0.0, "band_gap_with_spin_orbit_eV": 0.0, "magnetic_order": "antiferromagnetic", "kind_of_order_is_decided_in_this_method": false}, "notes_on_the_results": {"notes": ["The remaining notes are on the crystal's structure and ground state.", "The crystal's relaxation began in space group I4mm with 9 atoms in the primitive cell, and didn't keep that symmetry.", "The magnetic order is undecided, since the orders that were compared may have ended in different structures or states.", "Against the structure on which the magnetic orders were first compared, the lowest one's relaxation strains the crystal by up to 4.8% and shifts atoms by up to 0.12 Å.", "The crystal comes out as a metal with its U, which suits insulators: a U favours moments, and an order of charges or orbitals that would open a gap can be missed.", "Spin–orbit coupling takes the ground state's density of states at the Fermi level from 0.40 to 0.62 per eV per atom. So large a change may come from a sharp peak, and is then unreliable."]}, "run_times": {"this_property": ["HSE06 single point with band energies, 4 runs (18 atoms, 16 k-points, spin-polarised): from 1.9 min to 3.1 min (both of those: bands at 4 k-points) on 32 vCPUs (Intel Xeon), summing to 10 min.", "PBEsol+U single point, 2 runs (18 atoms, 4 k-points, spin-polarised): 14 to 40 s each on 4 vCPUs (Intel Xeon).", "PBEsol+U search for the lowest filling of the orbitals (18 atoms, 4 k-points, spin-polarised, light settings): 9.8 min on 4 vCPUs (Intel Xeon).", "Together these used 6.2 vCPU-hours."]}}